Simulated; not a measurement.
{"formula": "Cs2AgAlAs2", "space_group": "Ibam", "property": "orbital make-up of the electronic states", "method": {"name": "r²SCAN+rVV10, with Löwdin's projections of the states", "program": "our DFT code", "known_error": "In our tests on 61 crystals, our DFT code and VASP agreed within 0.05 eV on a centre and 1 point on a share nine times in ten, but another choice of orbitals often changes a share by 10 to 60% of itself, and typically moves a centre by 0.1 eV, or by 0.3 for an early metal's d and 0.7 for a metal's p."}, "notes": ["Our DFT code projects the states on free atoms' orbitals, made orthogonal by Löwdin's method, and our own script averages over energy, so counts and shares are approximate.", "A shell's centre is the mean energy of the middle 80% of its filled states, over all its element's atoms, and its marks are the means around their 10% and 90% points. Its count includes its share of the bonds, so a formally empty shell has one too.", "The shares of the highest filled and the lowest empty state are means over any states that are degenerate with them. Those within 0.3 eV can differ, since a flatter band nearby can outweigh that state.", "The empty d shell of Cs isn't projected on, so the other atoms' shares take in part of that weight.", "These states are calculated without spin–orbit coupling, which would split Cs 5p.", "The remaining notes are on the crystal's structure and ground state.", "The gap in r²SCAN+rVV10 is typically 20 to 30% too narrow, by our tests."], "caution": "Some of these results are doubtful; see the notes after them.", "values": {"filled_shells": {"Cs 5p": {"electrons_per_atom": 5.9, "centre_eV": -9.75, "lower_mark_eV": -10.6, "upper_mark_eV": -9.3}, "Ag 4d": {"electrons_per_atom": 9.9, "centre_eV": -4.02, "lower_mark_eV": -4.7, "upper_mark_eV": -2.8}, "Al 3p": {"electrons_per_atom": 1.9, "centre_eV": null, "lower_mark_eV": null, "upper_mark_eV": -1.4}, "As 4s": {"electrons_per_atom": 1.6, "centre_eV": -10.16, "lower_mark_eV": -11.6, "upper_mark_eV": -5.2}, "As 4p": {"electrons_per_atom": 4.3, "centre_eV": -2.07, "lower_mark_eV": -4.9, "upper_mark_eV": -0.4}}, "shares_within_0.3_eV_of_the_valence_band_top_percent": {"As 4p": 79, "Ag 4d": 9, "Al 3p": 1, "the rest": 10}, "shares_within_0.3_eV_of_the_conduction_band_bottom_percent": {"As 4p": 3, "Ag 4d": 2, "Al 3p": 1, "the rest": 94}, "shares_of_the_highest_filled_state_percent": {"As 4p": 83, "Ag 4d": 9, "Al 3p": 4, "the rest": 4}, "shares_of_the_lowest_empty_state_percent": {"Ag 4d": 3, "As 4p": 1, "the rest": 97}}, "structure": {"cell": {"a": 6.411, "b": 17.03, "c": 6.278}, "sites": [["Cs", "8j", 0.2157, 0.1757, 0], ["Ag", "4a", 0, 0, 0.25], ["Al", "4b", 0.5, 0, 0.25], ["As", "8j", 0.2115, 0.4156, 0]], "relaxed_in": "r²SCAN+rVV10", "starting_structure": "a calculated one from the Alexandria database"}, "ground_state": {"method": "r²SCAN+rVV10", "program": "our DFT code", "energy_above_hull_meV_per_atom": 35, "magnetic_order": "none"}, "notes_on_the_results": {"notes": ["Part of Al 3p lies far down, among the s bands, which pull its lower mark down to −11.0 eV, and can pull its centre too, which comes out at −5.15 eV, so neither is given as a value.", "Energies are from the valence-band top, and states are counted down to −12 eV, or −17 for Cs 5p, Al 3p, As 4s and As 4p. A shell may have gaps between its marks, so its centre is a mean and needn't be a level. Weight in a distant band can pull a mark far out, and the centre too.", "The highest energy at which Cs 5p holds most of the states is −9.13 eV, and the next band begins 3.65 eV above that.", "The rest of the states lies in shells that aren't named, such as most elements' outer s, or in no orbital, as between the atoms. At the conduction-band bottom it is so large that the named shells are a poor description. Most metals' empty p shells aren't projected on, so their neighbours' counts and shares take in part of that weight.", "The remaining notes are on the crystal's structure and ground state.", "The crystal's strongest bonds, judged by their lengths, formed layers before its relaxation, and now form a three-dimensional network."]}, "run_times": {"this_property": ["Our DFT code, r²SCAN+rVV10 single point with density of states (12 atoms, 5×5×5 k-mesh, 10×10×10 k-mesh for the density of states): 22 s on 16 vCPUs (AMD EPYC)."]}}